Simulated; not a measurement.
{"formula": "Rb3Zn2NiF9", "space_group": "P-3m1", "property": "refractive index and optical absorption", "method": {"name": "r²SCAN+U by independent particles, moved to HSE06's gap, without excitons, local fields, phonons or spin–orbit coupling", "program": "dft", "known_error": "We have no test on magnets, and in our tests on 54 other crystals with direct gaps over 1.2 eV, it missed the refractive index measured below the gap by 3% on average."}, "notes": ["In a magnet one shift for all transitions is crude, and those within an ion's own shell, which colour many such crystals, are missing.", "The onsets share the error of HSE06's gap. In our tests on 44 magnetic insulators of 3d metals, HSE06 missed the measured gap, mostly an edge of absorption, by 0.7 eV on average, and was usually too wide.", "The remaining notes are on the crystal's structure and ground state.", "In our tests on five chlorides and bromides, the gap in r²SCAN with a U was up to 1.5 eV too narrow. We have tested no fluoride, whose gap may be several eV too narrow.", "r²SCAN+U can choose the wrong magnetic order, or give one to a crystal that really has none."], "structure": {"cell": {"a": 5.792, "c": 7.094}, "sites": [["Rb", "1a", 0, 0, 0], ["Rb", "2d", "1/3", "2/3", 0.3339], ["Zn", "2d", "1/3", "2/3", 0.8324], ["Ni", "1b", 0, 0, 0.5], ["F", "3e", 0.5, 0, 0], ["F", "6i", 0.1659, 0.8341, 0.6656]], "relaxed_in": "r²SCAN+U (U = 2.4 eV on Ni)", "starting_structure": "a calculated one from the Alexandria database"}, "values": {"refractive_index_at_long_wavelengths": 1.53, "electronic_permittivity": 2.33, "refractive_index_at_589_nm": 1.53, "birefringence_at_long_wavelengths": 0.0, "birefringence_at_589_nm": 0.001, "abbe_number": 87, "onset_of_direct_absorption_at_1_per_μm_eV": 6.6, "onset_above_band_gap_eV": 0.28, "onset_of_direct_absorption_at_10_per_μm_eV": 7.24, "direct_absorption_at_589_nm_per_μm": 0, "efficiency_of_an_ideal_solar_cell_0.5_μm_thick_by_direct_absorption_percent": 0.0}, "ground_state": {"method": "r²SCAN+U", "program": "dft", "energy_above_hull_meV_per_atom": 2, "magnetic_order": "antiferromagnetic"}, "notes_on_the_results": {"notes": ["Every transition is moved up by 1.53 eV, which makes the least direct gap 6.36 eV, as in HSE06. The band gap in HSE06 is 6.32 eV, and without phonons nothing is absorbed between the two.", "The transition across r²SCAN+U's least direct gap is forbidden or nearly so: its Kane energy 2|p|²/m is under 0.01 eV. The first transition at that point whose mean Kane energy is 1 eV or more lies 2.55 eV higher.", "Some polarisation reaches 1 per μm at 6.58 eV, and at 6.67 eV all of them do, a spread of 0.09 eV. By axis, it is first reached at 6.59 eV across c and 6.66 eV along c.", "Up to 13 eV, the mean ε₂, smoothed by 0.1 eV, has peaks of 1.1 at 10.2 eV, 1.3 at 10.8 eV and 1.2 at 12.2 eV."]}, "run_times": {"this_property": ["HSE06 single point with band energies (30 atoms, 16 k-points, bands at 6 k-points, spin-polarised): 63 s on 16 vCPUs (AMD EPYC).", "r²SCAN+U single point with independent-particle optics (30 atoms, 144 k-points, 231 bands, k·p interpolation between the k-points, spin-polarised): 2.8 min on 16 vCPUs (AMD EPYC).", "r²SCAN+U single point with independent-particle optics (30 atoms, 144 k-points, 1 k-point for the optics, 66 empty bands, spin-polarised): 97 s on 16 vCPUs (AMD EPYC).", "Together these used 87 vCPU-minutes."]}}